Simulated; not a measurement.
{"formula": "ScAgAu4", "space_group": "C2/m", "property": "plasma frequency and Fermi velocity", "method": {"name": "r²SCAN", "program": "The DFT code and BoltzTraP2 26.3.1", "known_error": "In our tests on 28 metals, its plasma frequencies missed the measured ones by 13% in the median and were mostly too high, most of all in the magnets Fe and FeSn, at 1.7 and 2.6 times the measured."}, "notes": ["BoltzTraP2 interpolated the bands from 1357 irreducible k-points. The sums over the Fermi surface are at 300 K, without spin–orbit coupling. The plasma frequency is Drude's, unscreened. All electrons are taken to have one mean free path λ, which isn't calculated. Correlations that make electrons heavier are left out."], "values": {"plasma_frequency_eV": 5.18, "rms_fermi_velocity_1e5_m_per_s": 6.77, "resistivity_times_mean_free_path_1e-16_ohm_m2": 13.2, "lowest_plasma_frequency_eV": 4.69, "highest_plasma_frequency_eV": 5.53, "resistivity_times_mean_free_path_along_best_axis_1e-16_ohm_m2": 11.8, "resistivity_times_mean_free_path_along_worst_axis_1e-16_ohm_m2": 15.5}, "structure": {"cell": {"a": 9.338, "b": 3.778, "c": 6.531, "beta": 109.84}, "sites": [["Sc", "2a", 0, 0, 0], ["Ag", "2c", 0, 0, 0.5], ["Au", "4i", 0.3351, 0, 0.1663], ["Au", "4i", 0.3379, 0, 0.6707]], "relaxed_in": "r²SCAN", "starting_structure": "a calculated one from the Alexandria database"}, "ground_state": {"method": "r²SCAN", "program": "dft", "energy_above_hull_meV_per_atom": 71, "magnetic_order": "none"}, "notes_on_the_results": {"notes": ["The plasma frequency is 5.53 eV at 4° from the normal to the ab plane, 5.30 at 4° from a and 4.69 along b, with a root mean square of 5.18. On their own k-mesh, these sums have 0.41 states per eV and atom at the Fermi level.", "The resistivity times λ is 11.8 × 10⁻¹⁶ Ω m² at 22° from the normal to the ab plane, 12.8 at 6° from [10−1] and 15.5 along b, with a harmonic mean of 13.2."]}, "run_times": {"this_property": ["r²SCAN single point with band energies, 6 runs (6 atoms, 480 k-points): from 15 s (bands at 199 k-points) to 21 s (bands at 320 k-points) on 16 vCPUs (Intel Xeon), summing to 1.7 min.", "BoltzTraP2, band interpolation and Boltzmann transport, 3 runs (6 atoms, 4 bands): from 7 s (199 irreducible k-points) to 19 s (1,357 irreducible k-points) on 4 vCPUs, summing to 33 s.", "Together these used 29 vCPU-minutes."]}}